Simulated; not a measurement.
{"formula": "KAs4O6Br", "space_group": "P6/mmm", "property": "Seebeck coefficient against doping and temperature", "of": {"carriers": "holes"}, "method": {"name": "Boltzmann equation at a constant relaxation time, on HSE06's bands with spin–orbit coupling, as our own script fitted them to its levels and r²SCAN's", "program": "The DFT code and BoltzTraP2 26.3.1", "known_error": "In our only tests with gaps over 1 eV in r²SCAN, on three oxides and TiCoSb, whose gaps reach 2.2 eV, it fell short of all 14 measured coefficients, typically by a third. Our checks add no k-points between the lines that a note describes, so a value can occasionally be off by several times what they show, above all where many bands cross near an edge, as in a supercell."}, "notes": ["Each mass is that of one parabolic band with as many holes and the same conductivity or Seebeck coefficient.", "The values without an axis are for grains of all orientations side by side.", "While one sign of carrier conducts, the coefficient depends on how the relaxation time changes with energy, and not on its length. The second set of values has scattering in proportion to the density of states, which in doped crystals missed measurements by more, nearly always falling short, and sometimes had the wrong sign.", "The highest power factor is sought among the dopings of 10¹⁷ to 10²¹ per cm³ that give the coefficient the carriers' own sign, and leave the Fermi level within 0.5 eV of the gap.", "Doping only moves the Fermi level in the static crystal's bands, which is crude at 10²¹ per cm³. Phonon drag and polarons are left out, and whether the crystal can be so doped or so heated isn't calculated.", "The remaining notes are on the crystal's structure and ground state.", "The gap in r²SCAN+rVV10 is typically 20 to 30% too narrow, by our tests."], "structure": {"cell": {"a": 5.252, "c": 8.805}, "sites": [["K", "1a", 0, 0, 0], ["As", "4h", "1/3", "2/3", 0.2908], ["O", "6i", 0.5, 0, 0.1799], ["Br", "1b", 0, 0, 0.5]], "relaxed_in": "r²SCAN+rVV10", "starting_structure": "a measured one from the Crystallography Open Database"}, "values": {"net_doping_per_cm3": [1e+18, 1e+19, 1e+20, 1e+21], "seebeck_coefficient_microvolt_per_K": {"300 K": [615, 417, 226, 71], "600 K": [697, 499, 302, 117], "900 K": [734, 536, 338, 143]}, "seebeck_coefficient_with_scattering_by_density_of_states_microvolt_per_K": {"300 K": [565, 368, 179, 51], "600 K": [653, 455, 260, 84], "900 K": [696, 498, 301, 110]}, "seebeck_coefficient_by_axis_microvolt_per_K": {"a": {"300 K": [618, 420, 228, 73], "600 K": [699, 501, 304, 117], "900 K": [734, 535, 337, 140]}, "c": {"300 K": [590, 392, 196, 36], "600 K": [671, 472, 277, 122], "900 K": [743, 545, 350, 183]}}, "conductivity_over_relaxation_time_1e18_per_ohm_m_s": {"300 K": [0.027, 0.27, 2.6, 23], "600 K": [0.024, 0.24, 2.3, 21], "900 K": [0.02, 0.2, 2.0, 18]}, "conductivity_over_relaxation_time_by_axis_1e18_per_ohm_m_s": {"a": {"300 K": [0.037, 0.36, 3.6, 33], "600 K": [0.033, 0.33, 3.3, 29], "900 K": [0.029, 0.28, 2.8, 25]}, "c": {"300 K": [0.0071, 0.071, 0.67, 3.4], "600 K": [0.0049, 0.049, 0.47, 3.3], "900 K": [0.004, 0.04, 0.39, 3.4]}}, "fermi_level_below_the_valence_band_top_eV": {"300 K": [-0.12, -0.06, 0.01, 0.13], "600 K": [-0.3, -0.18, -0.06, 0.11], "900 K": [-0.5, -0.32, -0.14, 0.08]}, "conductivity_mass_in_electron_masses": {"300 K": [1.1, 1.1, 1.1, 1.2], "600 K": [1.2, 1.2, 1.2, 1.4], "900 K": [1.4, 1.4, 1.4, 1.6]}, "seebeck_mass_in_electron_masses": {"300 K": [2.6, 2.6, 2.6, 2.4], "600 K": [2.4, 2.4, 2.4, 2.2], "900 K": [2.2, 2.2, 2.1, 1.9]}, "highest_power_factor_over_relaxation_time_1e10_W_per_m_K2_s": {"300 K": 16, "600 K": 32, "900 K": 39}, "doping_at_that_power_factor_per_cm3": {"300 K": 3e+20, "600 K": 5e+20, "900 K": 6e+20}, "seebeck_coefficient_at_that_power_factor_microvolt_per_K": {"300 K": 146, "600 K": 170, "900 K": 185}, "gap_of_these_bands_eV": 4.29}, "ground_state": {"method": "r²SCAN+rVV10", "program": "dft", "energy_above_hull_meV_per_atom": 0, "magnetic_order": "none"}, "notes_on_the_results": {"notes": ["The bands are r²SCAN's, corrected by a fit to HSE06's own levels at 38 k-points. Near the edges the fit misses a point that is left out of it by about 4 meV, on average.", "The bands have a gap of 4.29 eV, against a gap of 3.63 eV in r²SCAN with spin–orbit coupling.", "Within 0.3 eV of their top, the valence bands have maxima at L (3 valleys) and at Γ (one valley, 0.25 eV lower). Valleys with a barrier of under 15 meV between them count as one. Where two bands cross, the interpolation can make the crossing look like a valley.", "The sums count the calculated bands' states within 1.2 eV of the band edges, with BoltzTraP2's limit on the Fermi function's argument (fd._FD_XMAX) set to 60. For the second set, our script finds the mean squared velocity at each energy in bins of 0.005 meV, on up to eight randomly shifted k-meshes.", "BoltzTraP2 interpolated the bands from 187 k-points that symmetry leaves distinct, and misses further points near the edges by about 2 meV. The crystal's lattice planes lie up to 8.8 Å apart, so each k-point near a band edge was put on a line of 20 across the zone, at right angles to those planes. As a check, the sums were repeated with lines of half as many, and with a Fourier series that is smoother from one line to the next, each time with other random shifts. That changes the given tables of Seebeck coefficients and conductivities by 1% or less, with a coefficient's size taken as at least 86 μV/K and at most 500."]}, "run_times": {"this_property": ["r²SCAN single point, 2 runs (12 atoms): 6 s (75 k-points) and 7 s (245 k-points) on 4 vCPUs (AMD EPYC).", "r²SCAN single point with band energies, 2 runs (12 atoms, 75 k-points): 9 s (bands at 49 k-points) and 10 s (bands at 32 k-points) on 4 vCPUs (AMD EPYC).", "r²SCAN+SOC single point with band energies, 4 runs (12 atoms, 75 k-points): from 6 s (bands at 8 k-points) to 25 s (bands at 100 k-points) on 16 vCPUs (Intel Xeon), summing to 47 s.", "Gaussian-process model of a hybrid's correction to the bands, 3 runs: 1 s each on 4 vCPUs, summing to 3 s.", "HSE06+SOC single point with band energies, 2 runs (12 atoms, 32 k-points, light settings): 2.5 min (bands at 18 k-points) and 6.6 min (bands at 12 k-points) on 16 vCPUs (Intel Xeon).", "r²SCAN+SOC single point with band energies (12 atoms, 75 k-points, bands at 108 k-points): 23 s on 16 vCPUs (Intel Xeon).", "BoltzTraP2, band interpolation and Boltzmann transport, 3 runs (12 atoms, 8 bands): from 21 s to 24 s (both of those: 187 irreducible k-points) on 4 vCPUs (AMD EPYC), summing to 66 s.", "BoltzTraP2, band interpolation and search for valleys (12 atoms, 8 bands, 85 irreducible k-points): 3 s on 4 vCPUs (AMD EPYC).", "Together these used 2.8 vCPU-hours."]}}